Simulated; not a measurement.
{"formula": "SrBi2Ta2O9", "space_group": "I4/mmm", "property": "dielectric response", "method": {"name": "r²SCAN perturbation theory, at 0 K", "program": "dft", "known_error": "In our tests of r²SCAN on salts of Pb or Bi, without spin–orbit coupling, no electronic permittivity under 10 was compared with a measurement."}, "notes": ["The indices and the reflectance, at normal incidence, hold well below the gap and above the vibrations, and the polarisability is by Clausius and Mossotti's relation. A single permittivity is a mean over directions, and the single index and the reflectance follow from the mean electronic permittivity. The principal indices are listed lowest first, and the birefringence is their spread.", "Tensors have x along a and y in the plane of a and b, and a Born tensor is that of the atom at its site's listed position, with a row for each direction of the field. An element's sites are numbered in the structure's order.", "The listed frequencies are harmonic, at Γ and transverse, with each degenerate set given once, and a negative one is imaginary. Stability away from Γ wasn't calculated.", "The remaining notes are on the crystal's structure and ground state.", "A real form can lie above another if it is made at high pressure or temperature. DFT can also misrank two forms, as r²SCAN puts rutile above anatase, and hcp Co above bcc.", "With spin–orbit coupling a gap in r²SCAN is usually too narrow, so it needn't be nearer the real one than the gap without."], "structure": {"cell": {"a": 3.905, "c": 24.673}, "sites": [["Sr", "2a", 0, 0, 0], ["Bi", "4e", 0, 0, 0.2005], ["Ta", "4e", 0, 0, 0.4138], ["O", "2b", 0, 0, 0.5], ["O", "4d", 0, 0.5, 0.25], ["O", "4e", 0, 0, 0.3377], ["O", "8g", 0, 0.5, 0.0774]], "relaxed_in": "r²SCAN", "starting_structure": "a calculated one from the Materials Project"}, "values": {"static_permittivity": null, "electronic_permittivity": 5.46, "ionic_permittivity": null, "refractive_index": 2.34, "principal_refractive_indices": [2.271, 2.37, 2.37], "birefringence": 0.099, "reflectance_below_the_gap": 0.161, "electronic_polarisability_Å3_per_formula_unit": 26.9, "static_permittivity_tensor": null, "electronic_permittivity_tensor": [[5.62, 0, 0], [0, 5.62, 0], [0, 0, 5.16]], "born_charges_e": [{"site": "Sr", "mean": 2.61, "tensor": [[2.55, 0, 0], [0, 2.55, 0], [0, 0, 2.73]]}, {"site": "Bi", "mean": 4.64, "tensor": [[5.18, 0, 0], [0, 5.18, 0], [0, 0, 3.56]]}, {"site": "Ta", "mean": 7.72}, {"site": "O1", "mean": -3.16, "tensor": [[-2.11, 0, 0], [0, -2.11, 0], [0, 0, -5.26]]}, {"site": "O2", "mean": -2.83, "tensor": [[-3.17, 0, 0], [0, -3.17, 0], [0, 0, -2.15]]}, {"site": "O3", "mean": -2.96, "tensor": [[-2.3, 0, 0], [0, -2.3, 0], [0, 0, -4.29]]}, {"site": "O4", "mean": -3.14, "tensor": [[-5.94, 0, 0], [0, -1.71, 0], [0, 0, -1.79]]}], "infrared_active_frequencies_cm-1": [-61, 62, 111, 133, 162, 176, 276, 288, 327, 477, 599, 634, 754], "permittivity_that_each_adds": null, "other_optical_frequencies_cm-1": [23, 78, 127, 164, 183, 201, 256, 279, 421, 427, 459, 623, 779], "highest_polar_longitudinal_frequency_cm-1": 784}, "measured": ["Measured on SrBi2Ta2O9 (Cmc21): electronic permittivity 5.3.", "Measured on SrBi2Ta2O9 (Cmc21): refractive index 2.25 (film, at 1064 nm)."], "ground_state": {"method": "r²SCAN", "program": "dft", "energy_above_hull_meV_per_atom": 21, "magnetic_order": "none"}, "notes_on_the_results": {"notes": ["The static permittivity is too unsure to count as a result. A vibration at Γ is imaginary, at 61i cm⁻¹, so in r²SCAN the crystal would distort, unless zero-point motion or heat holds it. The ions' response holds only at a minimum. Moving the atoms along the vibration at 61i cm⁻¹ would lower the space group to Imm2 or Fmm2, or further, depending on how its components are combined. From the electrons and the real vibrations alone, the static permittivity would be 70.5 in the plane of a and b and 40.8 along c, with a mean of 60.6.", "The lowest optical vibration's kinetic energy is 52% Bi, 29% O and 16% Ta, and the highest one's 93% O.", "By site, the lowest vibration's kinetic energy is 52% Bi, 19% O3 and 16% Ta.", "The structure's symmetry forbids piezoelectricity.", "The remaining notes are on the crystal's structure and ground state.", "The crystal lies 21 meV per atom above another structure of this formula, a measured one (COD 1525918) in space group Cmc2_1.", "Without spin–orbit coupling, a wide gap in r²SCAN of an oxide of Bi is typically within about 10% of the measured edge of absorption."]}, "run_times": {"this_property": ["r²SCAN DFPT Γ-point phonons, permittivity and Born charges with their ground state (14 atoms, 49 k-points, 49-point k-mesh for the density and further k-points of its own for the field's response): 21 s on 16 vCPUs (AMD EPYC)."]}}